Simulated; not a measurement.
{"fragment": "SiBr3CH3", "formula": "SiCH3Br3", "face": "ZrSi₂(021)", "about": "Part of a network of reactions for the thermal atomic layer deposition of ZrSi2 on itself. The slab was cut from the crystal at rev-vdW-DF2's lattice (a = 3.698, b = 14.789, c = 3.674 Å), and is 8.9 Å thick, with its lowest 56% of atoms held and Si outermost. In rev-vdW-DF2 it had the lowest surface energy, by only 2.8%, of 36 endings of 9 low-index faces that aren't polar, each in its smallest cell, at chemical potentials midway between those of the film's equilibria with its two neighbouring solids. In rev-vdW-DF2's tests of this slab with Cl, CO and an adatom, a finer k-mesh than the energies' moved an energy of adsorption by up to 0.02 eV (1.3%), a wider cell (where the site was the same) by 0.03 eV (2.3%), and more held layers by 0.10 eV (7.1%), where the percentages are of those energies' mean size. By rev-vdW-DF2's static energies this ending would take up more Si even at the film's Si-poor limit, so a lone fragment here binds to a face that would probably be partly covered.", "method": "Plane-wave PAW DFT. rev-vdW-DF2 made the structures and vibrations, from starts that learned potentials proposed, and r²SCAN+rVV10, optB88-vdW and RPBE are single points on those structures. optB88-vdW is close kin to rev-vdW-DF2, so their agreement shows little, and RPBE has no dispersion, so it binds large fragments too weakly. A star marks what is adsorbed. Each fragment is alone in its cell on a clean face, where a film that grows is crowded and rough. Energies are electronic, with no zero-point energy unless they say so. The slab is Zr18Si36, with its lowest 30 atoms held, in a cell of 0.92 nm² by 27.5 Å, with a dipole correction. Its k-mesh is 2×2 shifted for structures and 3×3 for energies, which are extrapolated from a Gaussian smearing of 0.2 eV. Each energy had a search for lower electronic states. rev-vdW-DF2's also tested for a magnet, and the other methods have spin only where it found one. Free molecules and solids were relaxed in rev-vdW-DF2 too, in cells and meshes of their own, and each method has one cutoff for them and the slab. Atoms count as bonded within 1.22 times the sum of their covalent radii plus 0.1 Å, and hollows of different stacking aren't told apart. Wavenumbers are with the slab held still, so by the reduced mass the stretch of a bond to one of its atoms is too low, by up to about half where that atom is much the lighter.", "search": "The learned potential PET-MAD relaxed 112 starts, which were made by bringing the free molecule down onto the face, so a form that lies behind a barrier isn't among them. It then tried 96 changes to the lowest. Another learned potential relaxed 144 more starts. DFT relaxed 5 of the proposed structures.", "known_errors": ["Against 9 binding energies of H, O and small molecules on Ru, Rh and Ir, derived from measurements, the mean absolute error was 0.33 eV (29% of the mean size) in rev-vdW-DF2, 0.49 (43%) in r²SCAN+rVV10, 0.33 (29%) in optB88-vdW and 0.29 (25%) in RPBE. In rev-vdW-DF2, all of them were too strong. RPBE's error is mostly that of NH₃ and two alkanes, which it binds too weakly or not at all. In rev-vdW-DF2, 7 differences between them of over 0.2 eV (0.61 on average) were 25% off, and 100% had the right sign. So rev-vdW-DF2 missed our pass mark (0.2 eV and 25%, with differences under 50% off and 85% right in sign). Trends between faces are barely tested. No measured case had a halogen, a precursor or a large ligand, or was on Mo or a compound.", "A random 75 early fragments were searched again, about three times as hard and from another seed. In rev-vdW-DF2 that found a state over 0.1 eV lower (3% of a mean formation energy) in 6 of them, by at most 0.8 eV. The larger ones among them had had about 50 to 65 starts on PET-MAD, where later ones have 112."], "adsorption_energy_eV": {"reaction": "SiBr3CH3(g) → SiBr3CH3*", "rev-vdW-DF2": -0.51, "r²SCAN+rVV10": -0.51, "optB88-vdW": -0.62, "RPBE": 0.35, "range": "0.97 eV, 195% of their mean size (0.11 eV without RPBE)", "signs": "differ, but only by RPBE's"}, "formation_energy_eV": {"reaction": "CH4(g) + SiH4(g) + 3 HBr(g) → SiBr3CH3* + 4 H2(g)", "rev-vdW-DF2": -2.76, "r²SCAN+rVV10": -2.86, "optB88-vdW": -2.94, "RPBE": -1.52, "range": "1.42 eV, 56% of their mean size (0.18 eV without RPBE)", "signs": "agree"}, "desorption": {"about": "Whole, by detailed balance with an ideal gas, assuming that every collision sticks with no barrier, on 15 sites a nm². It may react sooner. The adsorbate's atoms vibrate harmonically on a rigid slab, with imaginary modes and those under 50 cm⁻¹ raised to that, which understates the entropy of what is loosely bound.", "°C": [200, 300, 400], "rev-vdW-DF2_zero_point_change_on_adsorbing_eV": 0.01, "free_energy_of_adsorption_at_10_Pa_eV": {"rev-vdW-DF2": [0.78, 1.04, 1.29], "r²SCAN+rVV10": [0.78, 1.04, 1.29], "optB88-vdW": [0.68, 0.93, 1.18]}, "log10_rate_constant_per_s": {"rev-vdW-DF2": [12.0, 12.7, 13.2], "r²SCAN+rVV10": [12.0, 12.8, 13.3], "optB88-vdW": [10.9, 11.8, 12.5], "range": [1.1, 1.0, 0.8]}, "unbound_at_this_structure_or_too_weakly_bound_for_a_rate_in": ["RPBE"]}, "in_rev-vdW-DF2": {"bonded": "no bond to the slab", "bonds_to_the_slab_Å": "none, and the nearest contact is 3.14 Å", "own_bonds_Å": {"C1–H2": 1.1, "C1–H3": 1.1, "C1–H4": 1.1, "C1–Si5": 1.85, "Si5–Br6": 2.25, "Si5–Br7": 2.25, "Si5–Br8": 2.22}, "bader_charge_e": -0.06, "bader_charges_e": {"C1": -0.75, "H2": 0.05, "H3": 0.05, "H4": 0.04, "Si5": 2.54, "Br6": -0.66, "Br7": -0.66, "Br8": -0.65}, "work_function_eV": {"clean": 4.95, "with_it": 4.54}, "largest_move_of_a_slab_atom_Å": 0.06, "wavenumbers_cm-1": "10 17 24 34 39 41 99 103 143 160 168 174 292 411 441 718 783 789 1233 1380 1386 2929 3013 3036", "poses_and_their_eV_above_it_on_the_structures_mesh": [["no bond to the slab", 0.0], ["no bond to the slab", 0.02]], "structure_Å": "C1 0.00 0.00 3.14; H2 0.88 0.49 3.59; H3 -0.13 -0.99 3.59; H4 0.16 -0.11 2.06; Si5 -1.51 1.02 3.43; Br6 -1.28 3.07 2.52; Br7 -3.32 0.03 2.54; Br8 -1.90 1.30 5.60"}, "run_times": ["a search for a fragment's poses with the learned potential PET-MAD (62 atoms): 282 s on 16 vCPUs (AMD EPYC).", "relaxations with a learned potential, and not DFT (62 atoms): 15 s on one shared H100.", "rev-vdW-DF2 relaxation of a slab, 6 runs (54 to 62 atoms): 18 to 245 s each on 16 vCPUs (AMD EPYC, Intel Xeon).", "rev-vdW-DF2 single point on a slab, with a search for lower electronic states, 3 runs (54 to 62 atoms): 10 to 330 s each on 16 vCPUs (AMD EPYC, Intel Xeon).", "r²SCAN+rVV10 single point on a slab, with a search for lower electronic states, 2 runs (54 to 62 atoms): 75 to 227 s each on 16 vCPUs (AMD EPYC, Intel Xeon).", "optB88-vdW single point on a slab, with a search for lower electronic states, 2 runs (54 to 62 atoms): 37 to 75 s each on 16 vCPUs (AMD EPYC, Intel Xeon).", "RPBE single point on a slab, with a search for lower electronic states, 2 runs (54 to 62 atoms): 42 to 75 s each on 16 vCPUs (Intel Xeon).", "rev-vdW-DF2 force constants of an adsorbate by finite differences in the DFT code, 2 runs (62 atoms): 349 to 1,067 s each on 16 vCPUs (Intel Xeon)."]}